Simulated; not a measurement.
{"formula": "CaBiO(CO3)F", "space_group": "Pcca", "property": "Bader charges", "method": {"name": "r²SCAN, with Bader's analysis of the density", "program": "our DFT code", "known_error": "In our tests on over 100 crystals, our DFT code's and VASP's mean charges of an element differed by 0.01 e in the median, and by about 0.3 e at most, in perchlorates, where our DFT code's match a calculation with all the electrons."}, "notes": ["Sites are numbered by element in the order of the structure's list, and are given only where an element's atoms differ by 0.05 e or more.", "A Bader charge is not an oxidation state: in a salt it's usually smaller, and in an alloy it also counts how the atoms share the space.", "Our own script averages the atoms' charges, and gives any maximum of the density on a bond between two like atoms of a non-metal or metalloid to those atoms.", "The values leave out spin–orbit coupling.", "The remaining notes are on the crystal's structure and ground state.", "With spin–orbit coupling a gap in r²SCAN is usually too narrow, so it needn't be nearer the real one than the gap without."], "values": {"mean_charges_e": {"Ca": 1.68, "Bi": 2.01, "C": 2.37, "O": -1.3, "F": -0.84}, "charges_of_unlike_sites_e": {"O1": -1.31, "O2": -1.22, "O3": -1.35}, "mean_basin_volumes_Å3": {"Ca": 11.3, "Bi": 18.3, "C": 2.7, "O": 13.0, "F": 13.3}}, "structure": {"cell": {"a": 5.354, "b": 13.591, "c": 5.359}, "sites": [["Ca", "4c", 0, 0.4006, 0.25], ["Bi", "4c", 0, 0.0945, 0.25], ["C", "4c", 0, 0.7439, 0.25], ["O", "4c", 0, 0.8406, 0.25], ["O", "4d", 0.25, 0, 0.0027], ["O", "8f", 0.1482, 0.3007, 0.8973], ["F", "4e", 0.25, 0.5, 0.0125]], "relaxed_in": "r²SCAN", "starting_structure": "a measured one from the Crystallography Open Database"}, "ground_state": {"method": "r²SCAN", "program": "our DFT code", "energy_above_hull_meV_per_atom": 0, "magnetic_order": "none"}, "notes_on_the_results": {"notes": ["The remaining notes are on the crystal's structure and ground state.", "Without spin–orbit coupling, a wide gap in r²SCAN of an oxide of Bi is typically within about 10% of the measured edge of absorption."]}, "run_times": {"this_property": ["Our DFT code, r²SCAN single point with Bader charges (32 atoms, 100 k-points): 16 s on 16 vCPUs (AMD EPYC)."]}}